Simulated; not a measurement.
{"formula": "RhPt6Cu", "space_group": "C2/m", "property": "band gap", "method": {"name": "HSE06, without phonons or spin–orbit coupling", "program": "dft", "known_error": "In our tests HSE06 closed several narrow gaps, of up to 0.3 eV, and an optical one of 0.75 eV. A zero can also be false where the real crystal has a lower symmetry."}, "notes": ["The remaining notes are on the crystal's structure and ground state.", "The magnetic orders were compared without spin–orbit coupling, which is strong on Rh, and can change which is lowest.", "r²SCAN can give a metal moments that are too large, or that the real one lacks, and can choose the wrong order."], "structure": {"cell": {"a": 8.712, "b": 3.889, "c": 7.772, "beta": 116.6}, "sites": [["Rh", "2a", 0, 0, 0], ["Pt", "4i", 0.2479, 0, 0.8709], ["Pt", "4i", 0.2501, 0, 0.378], ["Pt", "4i", 0.4993, 0, 0.2521], ["Cu", "2c", 0, 0, 0.5]], "relaxed_in": "r²SCAN", "starting_structure": "a calculated one from the Alexandria database"}, "values": {"band_gap_eV": 0.0}, "ground_state": {"method": "r²SCAN", "program": "dft", "energy_above_hull_meV_per_atom": 28, "band_gap_eV": 0.0, "band_gap_with_spin_orbit_eV": 0.0, "magnetic_order": "ferromagnetic"}, "notes_on_the_results": {"notes": ["Neither spin has a gap at the Fermi level in HSE06."]}, "run_times": {"this_property": ["HSE06 single point with band energies (8 atoms, 144 k-points, bands at 14 k-points, spin-polarised): 67 s on 16 vCPUs (AMD EPYC).", "HSE06 single point (8 atoms, 144 k-points, spin-polarised): 81 s on 16 vCPUs (AMD EPYC).", "Together these used 39 vCPU-minutes."]}}